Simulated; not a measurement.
{"property": "formation energy and charge levels of a defect in a 2D semiconductor or insulator", "host": "monolayer SnS₂ (1T)", "formula": "SnS2", "defect": "Be on a site of Sn beside a vacancy on a site of S", "symbol": "Be_Sn–v_S", "series": ["Atoms on a site of Sn, beside a vacancy on a site of S, in monolayer SnS₂, with what is put in changing", "Monolayers with Be on the site of a cation beside a vacancy on the site of an anion, with the host changing"], "method": "Plane-wave PAW DFT in our DFT code, on a free-standing monolayer that repeats only in its plane, with no symmetry and no vibrations. r²SCAN+rVV10 made 71 rough relaxations in a cell of 36 sites at one k-point, from different sites, remade bonds, random moves and net spins, and from the lowest neutral shapes among 120 relaxations in a learned potential. The search had no starts from the learned potential PET-MAD. In 3,051 other cases its starts gave a neutral form over 0.1 eV (4% of a typical gap) below the other first starts' in 1.0%, and such a form of another defect in 2.4%. That test covered only neutral states. r²SCAN+rVV10 relaxed the lowest few at each charge in the main cell of 108 sites at Γ, and HSE06, which has no dispersion here, relaxed the lowest few of those, and each charge's shape at the next. r²SCAN+rVV10 also tried HSE06's lowest. rev-vdW-DF2 relaxed only r²SCAN+rVV10's lowest, or failing that HSE06's. Each of these three functionals has its own lattice, which is held. Forces were brought under 0.025 eV/Å. The charges from −2 to +2 were tried. The screened hybrid is a single point on HSE06's structure. It is r²SCAN with a share of exact exchange that follows the sheet's calculated screening, from 13% at short range to 100% at long range. Spin–orbit coupling is only in the values that name it, which are single points with any moment along the normal. Each listed charge's lowest state in the main cell was tested by our DFT code's search for lower electronic states. A charged cell is corrected to a lone defect by our own form of the dielectric-slab correction (after Komsa and others, Phys. Rev. X 4, 031044), with r²SCAN+rVV10's static polarisabilities and the far atoms' potentials.", "lab_check_and_known_error": "This kind missed its lab check for levels, sites and ionisation energies, and passed it for the type of doping. The levels were measured by tunnelling in Mo and W dichalcogenides on substrates, while these sheets are free, and are themselves uncertain by 0.1 to 0.35 eV. With spin–orbit shifts added, HSE06's one-electron levels missed 21 measured depths by 0.30 eV on average (14% of the gap, against a mark of 10%), mostly by being shallower, and ordered 87% of clearly different pairs rightly. Its charge transition levels missed 12 by 0.29 eV (15%), the screened hybrid's by 0.27 (14%), and both ordered only 55% rightly. HSE06 had the measured type of doping in 24 of 26 cases, and the site, shape or spin in 10 of 14, some of them measured on thicker crystals, and two hosts' ionisation energies missed by 3% on average. Before doubtful measurements were set aside those were 25 of 29, 10 of 15 and, for three hosts, 6%. No formation energy was checked against a measurement. In r²SCAN+rVV10, and mostly in Mo and W dichalcogenides, a cell about twice as large moved formation energies and levels by 0.02 eV on average (under 1% of the mean energy or gap), though a shallow carrier's can move by 0.2. In that functional VASP repeated 49 formation energies to 0.02 eV on average (0.7% of their mean size), and 99 levels to under 0.01 eV (0.3% of the gap). In 59 cases from across this kind, a search with three times the starts found an HSE06 state that was over 0.1 eV lower (4% of a typical gap) at 10 of 195 charges, by up to 0.85 eV, though at none in a Mo or W dichalcogenide.", "definitions": "A defect counts as named while its guests stay near their sites and no other atom leaves its own by most of a bond. Other defects of the same atoms, such as swaps, weren't searched in full. Charge transition levels are thermodynamic, between the lowest shapes and spins found at each charge, and include the weakly screened energy of charging a sheet in vacuum. Of the band gaps, only the screened hybrid's and G₀W₀'s have that energy too, so a level just beyond another method's edge (a negative depth) can be inside a free sheet's gap. The screened hybrid's depths can be a few tenths of an eV too large, as its gap is mostly wider than G₀W₀'s and lacks spin–orbit coupling. A substrate or a dielectric would narrow the gap, and make donors and acceptors shallower. A carrier spreads over the cell if its mean weight on the outer half of the atoms is over 60% of that on all. A charge that is only such a carrier isn't counted, and a method that doesn't hold a charge has no value for its levels. A defect that is positive at mid-gap acts as a donor, and one that is negative as an acceptor, while a neutral one may still be a deep trap. There two charges are given where a level lies within 0.1 eV, and a neutral defect's spread carrier counts as given up. The screening length is 2π times the in-plane polarisability. One-electron levels are Kohn–Sham eigenvalues above that method's valence band, aligned by the far atoms with no charge correction. They're among the ten bands on either side of the last filled one, less those that spread over the cell. Without spin or spin–orbit coupling each holds two electrons. HSE06's solid reservoirs have r²SCAN+rVV10's cells, which are scaled to its own minimum unless they hold layers, chains or molecules. In a limit that is rich in one of the host's elements, the monolayer sets the other's, and no further compound is considered. A method in which the monolayer is unstable against its elements has no such limits. Heights count from the bent sheet, and nearest atoms are in Å from the defect's middle, with z along the normal. Moments are Hirshfeld's. A small v is a vacancy.", "notes": ["Be_Sn–v_S(+1) is counted, in r²SCAN+rVV10 and the runs that start from it, with another shape. There: One S lies 0.99 Å inwards and 0.52 Å sideways from a site of S, with 1 Be at 2.18 Å and 2 Sn at 2.48 and 2.70 Å. One Be lies 0.46 Å along the normal and 0.58 Å sideways from a site of Sn, with 4 S at 2.12 (×2), 2.14 and 2.18 Å. From it, that site's other neighbours are 1 S at 3.41 Å. A site of S is empty, and around it Sn–Sn is 4.03 Å, against 3.66 Å in the perfect sheet. The sheet bends by 0.3 Å across the cell.", "In the screened hybrid the charge -2 is stable over less than 0.15 eV, which is within the method's error."], "host_values": {"lattice_constants_Å": {"HSE06": [3.66], "r²SCAN+rVV10": [3.655], "rev-vdW-DF2": [3.683]}, "bonds_in_HSE06_Å": {"Sn–S": [2.56]}, "band_gap_eV": {"HSE06": 2.52, "screened hybrid": 3.58, "r²SCAN+rVV10": 1.95, "rev-vdW-DF2": 1.48, "r²SCAN+rVV10 with spin–orbit coupling": 1.96, "G₀W₀ from r²SCAN, on HSE06's structure": 3.38}, "valence_band_from_the_vacuum_eV": {"HSE06": -7.44, "screened hybrid": -8.03, "r²SCAN+rVV10": -7.11, "rev-vdW-DF2": -6.95, "r²SCAN+rVV10 with spin–orbit coupling": -7.11}, "static_screening_length_in_r²SCAN+rVV10_Å": 46.2, "carriers_trapped_by_the_perfect_sheet": {"about": "In the same cells and methods, the sheet with no defect was searched for a pair of holes or of electrons that traps itself, from joined atoms and broken bonds, and in HSE06 for a single carrier, from a few distortions. A positive depth means that they are lower trapped than in the band, and a negative one that the state is metastable. No barrier to trapping was calculated, and none of this was checked against a measurement.", "states": [{"carriers": "two holes", "structure_in_HSE06": "Of the host's atoms, these have drawn together: S–S from 3.66 to 2.11 Å. Of the host's atoms, these have drawn apart: S–Sn from 2.56 to 3.73 Å and S–Sn from 2.56 to 3.74 Å. The sheet bends by 0.2 Å across the cell.", "transition": "(+2/0)", "above_the_valence_band_eV": {"HSE06": 0.08, "screened hybrid": 0.51, "r²SCAN+rVV10": -0.37}}]}, "formation_energy_eV_per_formula_unit": {"HSE06": -1.36, "r²SCAN+rVV10": -1.38, "rev-vdW-DF2": -1.11}}, "formation_energy_when_neutral_eV": {"from hcp Be, α-Sn and α-S": {"HSE06": 0.97, "r²SCAN+rVV10": 1.33, "rev-vdW-DF2": 0.96}, "on the two limits": "They are lower bounds, since a guest's own compounds with the host's elements may form first, which can raise them by several eV.", "Sn-rich, with Be from hcp Be": {"HSE06": 0.29, "r²SCAN+rVV10": 0.64, "rev-vdW-DF2": 0.4}, "S-rich, with Be from hcp Be": {"HSE06": -0.39, "r²SCAN+rVV10": -0.05, "rev-vdW-DF2": -0.15}}, "energy_to_part_it_into_its_two_neutral_defects_eV": {"HSE06": 1.86, "r²SCAN+rVV10": 1.98, "rev-vdW-DF2": 1.34}, "charge_with_the_Fermi_level_at_mid_gap": {"HSE06": "0", "screened hybrid": "0", "r²SCAN+rVV10": "0", "rev-vdW-DF2": "0"}, "charges_stable_within_the_gap": {"HSE06": [2, 0], "screened hybrid": [2, 0, -1, -2]}, "charge_transition_levels": [{"transition": "(+2/+1)", "from_the_vacuum_eV": {"HSE06": -6.49, "screened hybrid": -6.6, "r²SCAN+rVV10": -6.63, "rev-vdW-DF2": -6.53, "r²SCAN+rVV10 with spin–orbit coupling": -6.62}, "above_the_valence_band_eV": {"HSE06": 0.95, "screened hybrid": 1.43, "r²SCAN+rVV10": 0.49, "rev-vdW-DF2": 0.41, "r²SCAN+rVV10 with spin–orbit coupling": 0.49}, "below_the_conduction_band_eV": {"HSE06": 1.57, "screened hybrid": 2.16, "r²SCAN+rVV10": 1.47, "rev-vdW-DF2": 1.07, "r²SCAN+rVV10 with spin–orbit coupling": 1.47}, "notes_on_the_results": {"caution": ["At the charge +1, r²SCAN+rVV10 has another shape or spin than HSE06, and rev-vdW-DF2 starts from that. In HSE06 the charge +1 is never the lowest (negative U)."]}}, {"transition": "(+1/0)", "from_the_vacuum_eV": {"HSE06": -6.73, "screened hybrid": -6.87, "r²SCAN+rVV10": -6.78, "rev-vdW-DF2": -6.78, "r²SCAN+rVV10 with spin–orbit coupling": -6.78}, "above_the_valence_band_eV": {"HSE06": 0.71, "screened hybrid": 1.16, "r²SCAN+rVV10": 0.33, "rev-vdW-DF2": 0.16, "r²SCAN+rVV10 with spin–orbit coupling": 0.33}, "below_the_conduction_band_eV": {"HSE06": 1.81, "screened hybrid": 2.42, "r²SCAN+rVV10": 1.62, "rev-vdW-DF2": 1.32, "r²SCAN+rVV10 with spin–orbit coupling": 1.62}, "notes_on_the_results": {"caution": ["At the charge +1, r²SCAN+rVV10 has another shape or spin than HSE06, and rev-vdW-DF2 starts from that. In HSE06 the charge +1 is never the lowest (negative U)."]}}, {"transition": "(0/-1)", "from_the_vacuum_eV": {"HSE06": -4.82, "screened hybrid": -4.93, "r²SCAN+rVV10": -4.96, "r²SCAN+rVV10 with spin–orbit coupling": -4.95}, "above_the_valence_band_eV": {"HSE06": 2.62, "screened hybrid": 3.09, "r²SCAN+rVV10": 2.16, "r²SCAN+rVV10 with spin–orbit coupling": 2.16}, "below_the_conduction_band_eV": {"HSE06": -0.09, "screened hybrid": 0.49, "r²SCAN+rVV10": -0.21, "r²SCAN+rVV10 with spin–orbit coupling": -0.2}}, {"transition": "(-1/-2)", "from_the_vacuum_eV": {"HSE06": -4.56, "screened hybrid": -4.58, "r²SCAN+rVV10": -4.54, "r²SCAN+rVV10 with spin–orbit coupling": -4.54}, "above_the_valence_band_eV": {"HSE06": 2.88, "screened hybrid": 3.45, "r²SCAN+rVV10": 2.57, "r²SCAN+rVV10 with spin–orbit coupling": 2.57}, "below_the_conduction_band_eV": {"HSE06": -0.36, "screened hybrid": 0.14, "r²SCAN+rVV10": -0.62, "r²SCAN+rVV10 with spin–orbit coupling": -0.62}}, {"transition": "(+2/0)", "from_the_vacuum_eV": {"HSE06": -6.61, "screened hybrid": -6.73, "r²SCAN+rVV10": -6.7, "rev-vdW-DF2": -6.66, "r²SCAN+rVV10 with spin–orbit coupling": -6.7}, "above_the_valence_band_eV": {"HSE06": 0.83, "screened hybrid": 1.29, "r²SCAN+rVV10": 0.41, "rev-vdW-DF2": 0.29, "r²SCAN+rVV10 with spin–orbit coupling": 0.41}, "below_the_conduction_band_eV": {"HSE06": 1.69, "screened hybrid": 2.29, "r²SCAN+rVV10": 1.54, "rev-vdW-DF2": 1.2, "r²SCAN+rVV10 with spin–orbit coupling": 1.55}}], "agreement_of_the_methods": "HSE06, r²SCAN+rVV10 and rev-vdW-DF2 agree on the sign of the formation energy from the elements, and span 0.37 eV, or 28% of the largest. HSE06, screened hybrid, r²SCAN+rVV10 and rev-vdW-DF2 agree on its charge at mid-gap. From the vacuum, the 4 functionals' (+2/+1) levels span 0.14 eV, or 6% of HSE06's gap. From the vacuum, the 4 functionals' (+1/0) levels span 0.14 eV, or 6% of HSE06's gap. From the vacuum, the 3 functionals' (0/-1) levels span 0.14 eV, or 6% of HSE06's gap. From the vacuum, the 3 functionals' (-1/-2) levels span 0.04 eV, or 2% of HSE06's gap. From the vacuum, the 4 functionals' (+2/0) levels span 0.12 eV, or 5% of HSE06's gap.", "states": [{"charge": 2, "method": "HSE06", "net_spin_μB": 0, "structure": "One S lies 1.33 Å sideways from a site of Sn, with 1 S at 2.07 Å, 1 Be at 2.13 Å and 1 Sn at 2.62 Å. From it, that site's other neighbours are 3 S at 3.41 (×2) and 3.51 Å. One Be lies 0.43 Å along the normal and 0.75 Å sideways from a site of Sn, with 4 S at 2.09 (×2), 2.11 and 2.13 Å. A site of S is empty, and around it Sn–Sn is 4.11 Å, against 3.66 Å in the perfect sheet. A site of S is empty, and around it Sn–Sn is 3.86 Å, against 3.66 Å in the perfect sheet. Of the host's atoms, these have drawn apart: S–Sn from 2.56 to 3.19 Å. The sheet bends by 0.3 Å across the cell.", "Bader_charges_e": ["S -0.67", "Be +1.65"], "one_electron_levels_in_the_gap_eV": {"HSE06": ["2.35: empty, 64% on S, 35% on Sn"], "r²SCAN+rVV10 with spin–orbit coupling": ["1.73 (×2): empty"]}, "charge_correction_eV": 2.37, "nearest_atoms": ["S -0.50 -0.11 0.07", "Be 1.24 -1.20 -0.51", "S -1.20 -1.41 1.52", "S 2.43 0.08 -1.67", "S 2.33 -1.88 1.15", "S 0.57 -2.92 -1.55", "Sn -1.45 2.31 0.29", "Sn 2.59 2.23 -0.40", "Sn 4.27 -0.96 -0.19", "Sn -3.43 -0.99 0.52", "Sn 2.41 -4.06 -0.14", "S 0.39 3.03 -1.28", "S -3.11 -2.80 -1.23", "S -3.24 1.26 1.72", "S 2.42 4.19 1.31", "S -3.12 3.20 -1.28", "S 4.16 1.19 1.25", "S -4.90 0.10 -1.18", "Sn -1.21 -4.09 -0.20", "S -1.24 4.33 1.65", "S 4.28 -3.08 -1.61"], "next_states_found": [{"higher_by_eV": {"HSE06": 0.12}, "net_spin_μB": 0, "structure": "One S lies 0.35 Å outwards and 1.15 Å sideways from a site of S, with 1 S at 2.07 Å and 2 Sn at 2.53 and 2.78 Å. One S lies 1.18 Å inwards and 0.49 Å sideways from a site of S, with 1 Be at 2.18 Å and 2 Sn at 2.48 and 2.58 Å. One Be lies 0.40 Å along the normal and 0.55 Å sideways from a site of Sn, with 4 S at 2.10, 2.12 (×2) and 2.18 Å. A site of S is empty, and around it Sn–Sn is 4.07 Å, against 3.66 Å in the perfect sheet. Of the host's atoms, these have drawn apart: S–Sn from 2.56 to 3.12 Å and S–Sn from 2.56 to 3.50 Å. The sheet bends by 0.3 Å across the cell."}]}, {"charge": 1, "method": "HSE06", "net_spin_μB": 1, "structure": "One S lies 0.34 Å along the normal and 1.20 Å sideways from a site of Sn, with 1 Be at 2.06 Å, 1 S at 2.09 Å and 2 Sn at 2.87 and 2.89 Å. From it, that site's other neighbours are 3 S at 3.38, 3.41 and 3.45 Å. One Be lies 0.31 Å along the normal and 0.72 Å sideways from a site of Sn, with 4 S at 2.06, 2.10 (×2) and 2.12 Å. A site of S is empty, and around it Sn–Sn is 3.88 Å, against 3.66 Å in the perfect sheet. A site of S is empty, and around it Sn–Sn is 4.00 Å, against 3.66 Å in the perfect sheet. The sheet bends by 0.3 Å across the cell.", "largest_moments_μB": ["Sn 0.30", "S 0.19", "S 0.12", "S 0.08", "S 0.07", "S 0.06", "S 0.06"], "Bader_charges_e": ["S -0.71", "Be +1.65"], "one_electron_levels_in_the_gap_eV": {"HSE06": ["1.10: up, filled, 66% on S, 33% on Sn", "0.04: down, filled, 92% on S, 7% on Sn", "2.08: down, empty, 63% on S, 36% on Sn"], "r²SCAN+rVV10 with spin–orbit coupling": ["1.17: empty"]}, "charge_correction_eV": 0.61, "nearest_atoms": ["S 0.52 0.29 -0.41", "Be 0.44 -1.63 0.33", "S 2.18 0.18 -1.68", "S 2.20 -1.99 1.42", "S 0.40 -3.01 -1.28", "S -1.28 -1.94 1.52", "Sn -1.42 2.39 -0.18", "Sn 2.45 2.44 -0.47", "Sn -3.34 -1.06 0.40", "Sn -1.37 -4.11 0.12", "Sn 2.25 -4.12 0.03", "S 0.50 3.42 -1.67", "S 3.90 1.29 1.21", "S -3.14 1.19 1.46", "S -4.95 0.06 -1.29", "Sn 4.00 -0.96 -0.03", "S -3.22 -2.95 -1.26", "S 2.27 4.32 1.23", "S -1.33 4.38 1.34", "S -3.29 3.32 -1.54", "S 0.45 -5.20 1.54"], "next_states_found": [{"higher_by_eV": {"HSE06": 0.08}, "net_spin_μB": 1, "structure": "One S lies 1.03 Å inwards and 0.53 Å sideways from a site of S, with 1 Be at 2.18 Å and 2 Sn at 2.47 and 2.72 Å. One Be lies 0.45 Å along the normal and 0.59 Å sideways from a site of Sn, with 4 S at 2.11, 2.13 (×2) and 2.18 Å. From it, that site's other neighbours are 1 S at 3.41 Å. A site of S is empty, and around it Sn–Sn is 4.05 Å, against 3.66 Å in the perfect sheet. The sheet bends by 0.3 Å across the cell."}, {"higher_by_eV": {"HSE06": 0.18}, "net_spin_μB": 1, "structure": "One S lies 0.71 Å inwards and 1.18 Å sideways from a site of S, with 1 Be at 2.13 Å and 1 Sn at 2.45 Å. From it, that site's other neighbours are 1 Sn at 3.58 Å. One Be lies 0.30 Å along the normal and 0.63 Å sideways from a site of Sn, with 4 S at 2.13 (×3) and 2.14 Å. From it, that site's other neighbours are 1 S at 3.41 Å. A site of S is empty, and around it Sn–Sn is 3.88 Å, against 3.66 Å in the perfect sheet. The sheet bends by 0.3 Å across the cell."}]}, {"charge": 0, "method": "HSE06", "net_spin_μB": 0, "structure": "One Be lies 0.18 Å along the normal and 0.66 Å sideways from a site of Sn, with 4 S at 2.13, 2.15 (×2) and 2.26 Å. From it, that site's other neighbours are 1 S at 3.45 Å. A site of S is empty, and around it Sn–Sn is 4.05 Å, against 3.66 Å in the perfect sheet. The two sites are 2.56 Å apart. The sheet bends by 0.3 Å across the cell.", "Bader_charges_e": ["Be +1.66"], "one_electron_levels_in_the_gap_eV": {"HSE06": ["0.11: filled, 92% on S, 7% on Sn", "0.28: filled, 93% on S, 6% on Sn"], "r²SCAN+rVV10 with spin–orbit coupling": ["0.13 (×2): filled", "0.36 (×2): filled"]}, "nearest_atoms": ["Be -0.13 -1.36 0.17", "S -1.30 0.19 -0.98", "S -0.02 -2.84 -1.35", "S -1.65 -1.91 1.59", "S 1.74 -1.60 1.22", "Sn -1.83 2.44 -0.20", "S 2.06 0.42 -1.82", "Sn -1.73 -3.97 0.11", "Sn 2.20 2.49 -0.64", "Sn 1.87 -3.84 -0.01", "Sn -3.42 -0.80 0.20", "Sn 3.63 -0.70 -0.25", "S -1.62 4.42 1.32", "S 1.97 4.38 1.13", "S 3.70 1.46 1.15", "S -3.48 1.42 1.49", "S 0.07 3.45 -1.63", "S 0.14 -5.01 1.51"], "next_states_found": [{"higher_by_eV": {"HSE06": 0.04}, "net_spin_μB": 0, "structure": "One Be lies 0.52 Å along the normal and 0.44 Å sideways from a site of Sn, with 4 S at 2.11, 2.17 (×2) and 2.21 Å. From it, that site's other neighbours are 1 S at 3.54 Å. A site of S is empty, and around it Sn–Sn is 4.03 Å, against 3.66 Å in the perfect sheet. The two sites are 2.56 Å apart. The sheet bends by 0.3 Å across the cell."}]}, {"charge": -1, "method": "HSE06", "net_spin_μB": 1, "structure": "One Be lies 0.58 Å along the normal and 0.50 Å sideways from a site of Sn, with 4 S at 2.12 (×2), 2.19 and 2.25 Å. From it, that site's other neighbours are 1 S at 3.57 Å. A site of S is empty, and around it Sn–Sn is 3.79 Å, against 3.66 Å in the perfect sheet. The two sites are 2.57 Å apart. The sheet bends by 0.2 Å across the cell.", "largest_moments_μB": ["Sn 0.31", "S 0.16", "S 0.15", "S 0.12", "S 0.11"], "Bader_charges_e": ["Be +1.66"], "one_electron_levels_in_the_gap_eV": {"HSE06": ["0.10: up, filled, 92% on S, 7% on Sn", "0.54: up, filled, 94% on S, 6% on Sn", "1.55: up, filled, 64% on S, 35% on Sn", "0.03: down, filled, 92% on S, 6% on Sn", "0.10: down, filled, 92% on S, 7% on Sn", "0.15: down, filled, 92% on S, 7% on Sn", "0.55: down, filled, 94% on S, 5% on Sn"], "r²SCAN+rVV10 with spin–orbit coupling": ["0.08 (×3): filled", "0.11 (×4): filled", "0.14: filled", "0.66 (×2): filled", "1.40: filled"]}, "charge_correction_eV": 0.6, "nearest_atoms": ["Be 0.22 -1.17 -0.57", "S -1.68 -0.01 -0.95", "S 1.62 0.01 -1.64", "S -0.29 -3.03 -1.45", "S 1.39 -1.80 1.18", "Sn 1.63 2.15 -0.17", "Sn -2.15 2.27 -0.23", "S -2.23 -2.19 1.82", "Sn 1.55 -4.03 -0.04", "Sn 3.39 -0.94 -0.10", "Sn -3.74 -1.00 0.33", "S -2.01 4.23 1.36", "Sn -2.02 -4.01 0.18", "S -3.81 1.27 1.50", "S 1.61 4.37 1.39", "S 3.50 1.13 1.39", "S -0.31 3.32 -1.59", "S 3.45 -3.09 -1.51"], "next_states_found": [{"higher_by_eV": {"HSE06": 0.04}, "net_spin_μB": 1, "structure": "One Be lies 0.58 Å along the normal and 0.36 Å sideways from a site of Sn, with 4 S at 2.12, 2.16, 2.20 and 2.22 Å. From it, that site's other neighbours are 1 S at 3.51 Å. A site of S is empty, and around it Sn–Sn is 3.86 Å, against 3.66 Å in the perfect sheet. The two sites are 2.57 Å apart. The sheet bends by 0.4 Å across the cell."}]}, {"charge": -2, "method": "HSE06", "net_spin_μB": 0, "structure": "One Be lies 0.64 Å along the normal and 0.54 Å sideways from a site of Sn, with 4 S at 2.08, 2.13, 2.21 and 2.30 Å. From it, that site's other neighbours are 1 S at 3.58 Å. A site of S is empty, and around it Sn–Sn is 3.57 Å, against 3.66 Å in the perfect sheet. The two sites are 2.57 Å apart.", "Bader_charges_e": ["Be +1.66"], "one_electron_levels_in_the_gap_eV": {"HSE06": ["0.11 (×2): filled, 92% on S, 6% on Sn", "0.16 (×2): filled, 92% on S, 7% on Sn", "0.27: filled, 92% on S, 7% on Sn", "0.56: filled, 94% on S, 6% on Sn", "1.31: filled, 67% on S, 32% on Sn"], "r²SCAN+rVV10 with spin–orbit coupling": ["0.10 (×2): filled", "0.15 (×4): filled", "0.24 (×2): filled", "0.28 (×2): filled", "0.67 (×2): filled", "1.25 (×2): filled"]}, "charge_correction_eV": 2.4, "nearest_atoms": ["Be -0.24 -1.18 -0.62", "S 1.69 0.00 -1.04", "S -1.64 0.00 -1.62", "S 0.29 -3.04 -1.48", "S -1.36 -1.83 1.17", "Sn -1.41 2.01 0.23", "Sn 2.11 2.31 -0.31", "S 2.24 -2.17 1.77", "Sn -3.36 -0.92 -0.09", "Sn -1.55 -4.03 -0.06", "Sn 3.72 -0.97 0.25", "Sn 2.03 -3.99 0.14", "S 3.79 1.28 1.44", "S 2.05 4.24 1.36", "S 0.34 3.42 -1.62", "S -3.58 1.02 1.55", "S -1.54 4.57 1.57", "S -3.45 -3.09 -1.51"], "next_states_found": [{"higher_by_eV": {"HSE06": 0.08}, "net_spin_μB": 0, "structure": "One Be lies 1.16 Å along the normal and 0.16 Å sideways from a site of Sn, with 3 S at 2.01, 2.05 and 2.09 Å. From it, that site's other neighbours are 2 S at 3.49 and 3.56 Å. A site of S is empty, and around it Sn–Sn is 3.61 Å, against 3.66 Å in the perfect sheet. The two sites are 2.56 Å apart. The sheet bends by 0.2 Å across the cell."}]}], "lowest_neutral_shapes_of_the_search": [{"method": "r²SCAN+rVV10, roughly, in the small cell", "above_the_lowest_eV": 0.0, "net_spin_μB": 0, "structure": "One Be lies 0.52 Å along the normal and 0.43 Å sideways from a site of Sn, with 4 S at 2.13, 2.16, 2.20 and 2.22 Å. From it, that site's other neighbours are 1 S at 3.50 Å. A site of S is empty, and around it Sn–Sn is 3.99 Å, against 3.66 Å in the perfect sheet. The two sites are 2.57 Å apart. The sheet bends by 0.2 Å across the cell."}, {"method": "r²SCAN+rVV10, roughly, in the small cell", "above_the_lowest_eV": 0.01, "net_spin_μB": 0, "structure": "One Be lies 0.20 Å along the normal and 0.64 Å sideways from a site of Sn, with 4 S at 2.15 (×2), 2.17 and 2.27 Å. From it, that site's other neighbours are 1 S at 3.36 Å. A site of S is empty, and around it Sn–Sn is 4.03 Å, against 3.66 Å in the perfect sheet. The two sites are 2.57 Å apart. The sheet bends by 0.2 Å across the cell."}, {"method": "r²SCAN+rVV10, roughly, in the small cell", "above_the_lowest_eV": 0.2, "net_spin_μB": 0, "structure": "One Be lies 1.03 Å along the normal and 0.05 Å sideways from a site of Sn, with 3 S at 2.05 Å. From it, that site's other neighbours are 2 S at 3.42 Å. A site of S is empty, and around it Sn–Sn is 3.98 Å, against 3.66 Å in the perfect sheet. The two sites are 2.57 Å apart."}], "run_times": ["r²SCAN+rVV10 single point in our DFT code (36 atoms): 12 s on 4 vCPUs (AMD EPYC).", "r²SCAN+rVV10 rough relaxations of the search, up to eight in turn, in our DFT code, 15 runs (35 atoms): 46 to 712 s each on 4 vCPUs (AMD EPYC 9755).", "relaxations with a learned potential, and not DFT (35 atoms): 6 s on one shared H100.", "r²SCAN+rVV10 single point in our DFT code, 7 runs (107 to 108 atoms): 27 to 144 s each on 16 vCPUs (AMD EPYC, AMD EPYC 9755).", "r²SCAN+rVV10 relaxation in our DFT code, 15 runs (107 atoms): 156 to 363 s each on 16 vCPUs (AMD EPYC 9755).", "HSE06 single point in our DFT code (108 atoms): 14 s on one H100.", "HSE06 relaxation in our DFT code, 21 runs (107 atoms): 12 to 31 s each on one H100.", "HSE06 search for a lower electronic state in our DFT code, 8 runs (107 atoms): 25 to 46 s each on one H100.", "r²SCAN+rVV10 search for a lower electronic state in our DFT code, 8 runs (107 atoms): 185 to 344 s each on 16 vCPUs (AMD EPYC 9755).", "screened hybrid single point in our DFT code (108 atoms): 26 s on one H200.", "screened hybrid single point with a search for a lower electronic state in our DFT code, 5 runs (107 atoms): 34 to 73 s each on one H100.", "rev-vdW-DF2 single point in our DFT code (108 atoms): 23 s on 16 vCPUs (AMD EPYC).", "rev-vdW-DF2 relaxation with a search for a lower electronic state in our DFT code, 5 runs (107 atoms): 139 to 474 s each on 16 vCPUs (AMD EPYC 9755).", "r²SCAN+rVV10 spin–orbit single point in our DFT code (108 atoms): 13 s on one H200.", "r²SCAN+rVV10 spin–orbit single point with a search for a lower electronic state in our DFT code, 5 runs (107 atoms): 11 to 40 s each on one H100."]}